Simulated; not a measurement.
{"formula": "MgHfCoRh", "space_group": "F-43m", "property": "Bader charges", "method": {"name": "r²SCAN, with Bader's analysis of the density", "program": "our DFT code", "known_error": "In our tests on over 100 crystals, our DFT code's and VASP's mean charges of an element differed by 0.01 e in the median, and by about 0.3 e at most, in perchlorates, where our DFT code's match a calculation with all the electrons."}, "notes": ["A Bader charge is not an oxidation state: in a salt it's usually smaller, and in an alloy it also counts how the atoms share the space.", "Our own script averages the atoms' charges, and gives any maximum of the density on a bond between two like atoms of a non-metal or metalloid to those atoms.", "Electrons between the atoms, as in an electride, count as an atom's unless the density has a maximum there.", "The values leave out spin–orbit coupling.", "The remaining notes are on the crystal's structure and ground state.", "r²SCAN puts the magnetic metals Cr, Fe and Co too low in energy beside many of their compounds, so one that has been made can seem unstable, most of all where that element is among its competing phases.", "A non-collinear magnetic order, of which none was calculated, may be lower.", "r²SCAN can give a metal moments that are too large, or that the real one lacks, and can choose the wrong order."], "caution": "The crystal's structure or ground state is in some doubt; see the notes after the results.", "values": {"mean_charges_e": {"Mg": 1.58, "Hf": 1.48, "Co": -1.05, "Rh": -2.02}, "mean_basin_volumes_Å3": {"Mg": 5.2, "Hf": 13.7, "Co": 18.0, "Rh": 24.3}}, "structure": {"cell": {"a": 6.256}, "sites": [["Mg", "4a", 0, 0, 0], ["Hf", "4b", 0.5, 0.5, 0.5], ["Co", "4c", 0.25, 0.25, 0.25], ["Rh", "4d", 0.75, 0.75, 0.75]], "relaxed_in": "r²SCAN", "starting_structure": "a calculated one from the Alexandria database"}, "ground_state": {"method": "r²SCAN", "program": "our DFT code", "energy_above_hull_meV_per_atom": 71, "magnetic_order": "antiferromagnetic"}, "notes_on_the_results": {"notes": ["The remaining notes are on the crystal's structure and ground state.", "In its magnetic order, a distortion strains the crystal by up to 0.5%, which is averaged out in the structure that is given."]}, "run_times": {"this_property": ["Our DFT code, r²SCAN single point with Bader charges, 2 runs (8 atoms, 1,728 k-points, spin-polarised): 2.3 to 2.7 min each on 16 vCPUs (Intel Xeon)."]}}